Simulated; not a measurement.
{"formula": "GaMo4S8", "space_group": "F-43m", "property": "relaxed structure and ground state", "method": {"name": "PBEsol", "program": "dft", "in_general": "The crystal is relaxed with density functional theory in a plane-wave PAW code, using PBEsol, a GGA functional, with spin. DFT starts from a learned potential's guess (PET-MAD or PET-OMat) where that lies near the starting structure, and from the starting structure too where the guess goes far. A few collinear magnetic orders are tried wherever a moment survives, and the relaxation keeps the starting symmetry unless such an order lowers it. All this is at 0 K, for perfectly ordered crystals, without zero-point energy, spin–orbit coupling, a Hubbard U or long-range dispersion forces.", "caveats": ["The ground state's runs didn't search the filling of the open d or f shell, so a state of lower energy, perhaps with a gap, may have been missed."]}, "structure": {"cell": {"a": 9.665}, "sites": [["Ga", "4a", 0, 0, 0], ["Mo", "16e", 0.3973, 0.3973, 0.3973], ["S", "16e", 0.1363, 0.1363, 0.1363], ["S", "16e", 0.6347, 0.6347, 0.6347]], "relaxed_in": "PBEsol", "starting_structure": "a measured one from the Crystallography Open Database", "before_relaxation": {"space_group": "F-43m", "cell": {"a": 9.74}, "sites": [["Ga", "4a", 0, 0, 0], ["Mo", "16e", 0.3974, 0.3974, 0.3974], ["S", "16e", 0.135, 0.135, 0.135], ["S", "16e", 0.6343, 0.6343, 0.6343]]}}, "values": {"volume_Å3_per_atom": 17.36, "density_g_per_cm3": 5.22, "formation_energy_eV_per_atom": -0.866, "band_gap_eV": 0.0, "magnetic_order": "ferromagnetic", "net_spin_moment_μB_per_formula_unit": 0.99, "largest_atomic_spin_moment_μB": 0.15}, "measured": ["Measured at an unlisted temperature: a = 9.740 Å (Journal of Solid State Chemistry, 1984; COD 1008242). The relaxed volume is 2.3% smaller. In the measured cell, the relaxed fractional coordinates put every atom within 0.03 Å of its measured place."], "notes_on_the_results": {"notes": ["Relaxed GaMo₄S₈: space group F-43m, 13 atoms in the primitive cell, 17.36 Å³ per atom, 5.22 g/cm³", "Neighbours: Ga has 4 S at 2.28 Å [GaS₄ tetrahedron]. Mo has 6 S (3 at 2.34 and 3 at 2.56 Å) and 3 Mo at 2.81 Å [MoS₆ octahedron, angles 75 to 104°]. S1 has 1 Ga at 2.28 Å and 3 Mo at 2.56 Å. S2 has 3 Mo at 2.34 Å.", "Formation energy: −0.866 eV per atom, from α-Ga (space group Cmce), bcc Mo (space group Im-3m) and orthorhombic S₈ (space group Fddd).", "Magnetism: undecided, since no order with opposed spins was tried. The results here are for parallel spins, which make it ferromagnetic, with a net moment of 0.99 μB per formula unit (μ₀M = 0.051 T). The moments within atomic spheres, whose radii are about 0.4 of each atom's shortest bond and so grow with it, are Mo 0.15 μB. DFT often gives a metal weak moments that the real one lacks, so these may not be real.", "This is the lowest state found from two collinear starts. On the structure relaxed from parallel spins, rougher runs with fewer k-points give the states these energies in meV per Mo: parallel, 0; no moments, +4.8. With the full k-points, and relaxed only where that promised a gain, the best other state lies 4.6 meV per Mo higher.", "Band gap (PBEsol): none, so it is a metal. Its Fermi level lies about 0.1 eV below a gap of about 1.1 eV, with 1 hole between them for every 13 atoms. The density of states at the Fermi level, averaged over about 0.1 eV, is 0.78 per eV per atom. Its spin polarisation is 62%, in favour of the minority spin. It is a half-metal: the majority spin has a gap of 1.23 eV, with the Fermi level 0.06 eV above the gap's lower edge. But the average reaches an edge of that gap, so the polarisation isn't a half-metal's 100% in the other spin, and the crystal may only be near one."]}, "run_times": {"this_calculation": ["PBEsol single point, 6 runs (13 atoms): from 4 s (5×5×5 k-mesh, light settings) to 13 s (432 k-points, spin-polarised) on 4 vCPUs (AMD EPYC), summing to 45 s.", "PBEsol relaxation (13 atoms, 6×6×6 k-mesh, spin-polarised, 6 steps): 8 s on 16 vCPUs (AMD EPYC).", "PBEsol single point with band energies (13 atoms, 432 k-points, bands at 45 k-points, spin-polarised): 11 s on 16 vCPUs (Intel Xeon).", "PBEsol single point with band energies (13 atoms, 432 k-points, bands at 4 k-points, spin-polarised): 10 s on 4 vCPUs (AMD EPYC).", "Together these used 8.7 vCPU-minutes."]}}